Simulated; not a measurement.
{"subject": "Segregation of S to the coincidence interface of Mo(110) with Ta-terminated WC-type TaN(0001)", "series": ["Guests at the coincidence interface of Mo(110) with Ta-terminated WC-type TaN(0001), in which the guest changes", "S at the interfaces of Mo (bcc), in which the other material or the faces that meet changes"], "method": "Plane-wave PAW r²SCAN, at a cutoff of 510 eV, with no spin–orbit coupling, zero-point energy or entropy. The periodic cell has 188 sites and one guest for every 1.05 nm² of the interface, 7.7 Å from its images. Its size is fixed, and its second interface, whose atoms are held, is 13.5 Å away across the Mo. The learned potential PET-MAD proposed forms at the interface from 108 starts. r²SCAN relaxed 8 of those forms, mostly the likeliest to be lowest. The perfect crystal, in a cell of 128 sites, was searched likewise. The starts had the guest both on sites and in holes, and an atom that it replaces goes to the perfect crystal. A guest beside a vacancy wasn't tried, and a large one may lie lower there. Nor was it tried on the sites of the TaN or inside that, where it may lie lower. Relaxations ran to 0.015 eV/Å, looser than the program's default, on 3 k-points with a Gaussian smearing of 0.25 eV. Each energy is a single point on 23 k-points, at a smearing of 0.15 eV, with a search for lower electronic states, extrapolated to no smearing. In those the program solves a few k-points and interpolates to the rest, which isn't its default, and the search's trials take a coarser mesh. The other cells' meshes are about as dense. The other methods are such single points on r²SCAN's lowest structures, scaled to their own volume of Mo: PBEsol (480 eV, lengths × 0.9932) and RPBE (480 eV, lengths × 1.008). Neighbours are an element's atoms up to 1.25 times as far as its nearest. A segregation energy is a form's energy less that of the guest's lowest form in the perfect crystal, so a negative one means that the interface binds it. Whether the guest would dissolve or precipitate isn't tested.", "known_errors": "In our tests on 6 cases at interfaces, twice the area moved the lowest segregation energy by 0.04 eV on average (8% of the mean size, and at most 0.11 eV), and the change in the work of separation by 0.07 eV on average (8% of the mean size, and at most 0.18 eV). Harder searches on other potentials found a form over 0.05 eV lower, in the bulk or at the interface, in none of 20 random cases, and on the faces in 4 of 20. None of those tests had a compound wire or SiO2. ", "lab_check": "Too few measurements could be compared to pass or fail our segregation energies at interfaces. Against the only one, a loosely measured enthalpy at Al's interface with Al₂O₃, r²SCAN bound the guest too weakly, by 57% of the measured size.", "clean_interface": {"method": "r²SCAN", "surface_cells_of_wire_and_partner": [15, 14], "angle_between_their_shortest_lattice_vectors_deg": 0.4, "wire_strain_percent": 0, "partner_principal_strains_percent": [1.4, -0.7], "wire_thickness_A": 13.5, "partner_thickness_A": 11.0, "wire_atoms_in_a_full_layer": 15, "wire_atoms_added_at_the_interface": 0, "wires_outer_layers": [{"atoms": 15, "spacing_from_the_partners_first_layer_A": 2.37}], "pairs_across_the_interface": {"Mo-N": {"shortest_A": 3.87}, "Mo-Ta": {"shortest_A": 2.72, "within_3.89_A": {"pairs_per_nm2": 53.2, "mean_A": 3.09}}}, "work_of_separation_J_m2": 5.8, "work_of_parting_one_layer_within_the_wire_J_m2": 6.04, "found_by": "learned potentials' searches over translations and the number of the wire's atoms, with the lowest forms relaxed in r²SCAN. The orientation and termination were chosen, and the interface was kept sharp."}, "in_the_perfect_crystal": [{"form": "in place of Mo", "r²SCAN": {"site_without_the_guest": {"neighbours": "14 Mo at a mean 2.91 Å", "Voronoi_volume_A3": 15.6}, "guest_to_neighbours_A": {"Mo": [2.55, 2.56, 2.58, 2.6, 2.84, 2.85, 2.88, 2.9, 2.96, 3.16, 3.18]}, "guest_Voronoi_volume_A3": 15.5, "largest_move_of_the_host_A": 0.04, "guest_Bader_charge_e": -1.05}}], "at_the_interface": [{"form": "in place of Mo, 0.8 Å from the plane", "such_places_per_nm2": 0.95, "r²SCAN": {"site_without_the_guest": {"neighbours": "10 Mo at a mean 2.89 Å and 3 Ta at a mean 2.99 Å", "Voronoi_volume_A3": 16.3}, "guest_off_that_site_A": 0.72, "guest_to_neighbours_A": {"Mo": [2.47, 2.49, 2.71, 2.79, 3.04], "Ta": [2.56, 2.6, 2.64]}, "guest_Voronoi_volume_A3": 15.9, "largest_move_of_the_host_A": 0.09, "guest_Bader_charge_e": -1.21, "segregation_energy_eV": -0.8}}, {"form": "in place of Mo, 0.9 Å from the plane", "such_places_per_nm2": 0.95, "r²SCAN": {"site_without_the_guest": {"neighbours": "10 Mo at a mean 2.90 Å and 3 Ta at a mean 2.98 Å", "Voronoi_volume_A3": 16.3}, "guest_off_that_site_A": 0.61, "guest_to_neighbours_A": {"Mo": [2.45, 2.48, 2.65, 2.77, 2.93], "Ta": [2.63, 2.63, 2.75]}, "guest_Voronoi_volume_A3": 15.8, "largest_move_of_the_host_A": 0.1, "guest_Bader_charge_e": -1.21, "segregation_energy_eV": -0.79}}, {"form": "in place of Mo, 0.8 Å from the plane", "such_places_per_nm2": 0.95, "r²SCAN": {"site_without_the_guest": {"neighbours": "10 Mo at a mean 2.88 Å and 3 Ta at a mean 2.98 Å", "Voronoi_volume_A3": 16.1}, "guest_off_that_site_A": 0.61, "guest_to_neighbours_A": {"Mo": [2.45, 2.53, 2.76, 2.78, 2.94], "Ta": [2.55, 2.61, 2.73]}, "guest_Voronoi_volume_A3": 15.9, "largest_move_of_the_host_A": 0.1, "guest_Bader_charge_e": -1.2, "segregation_energy_eV": -0.75}}, {"form": "in place of Mo, 1.2 Å from the plane", "such_places_per_nm2": 0.95, "r²SCAN": {"site_without_the_guest": {"neighbours": "10 Mo at a mean 2.89 Å and 3 Ta at a mean 2.96 Å", "Voronoi_volume_A3": 16.2}, "guest_off_that_site_A": 0.5, "guest_to_neighbours_A": {"Mo": [2.44, 2.52, 2.65, 2.79, 2.86], "Ta": [2.63, 2.64, 2.82]}, "guest_Voronoi_volume_A3": 15.7, "largest_move_of_the_host_A": 0.14, "guest_Bader_charge_e": -1.19, "segregation_energy_eV": -0.72}}, {"form": "in place of Mo, 0.7 Å from the plane (the roomiest site)", "such_places_per_nm2": 0.95, "r²SCAN": {"site_without_the_guest": {"neighbours": "10 Mo at a mean 2.92 Å and 4 Ta at a mean 3.14 Å", "Voronoi_volume_A3": 16.6}, "guest_off_that_site_A": 0.92, "guest_to_neighbours_A": {"Mo": [2.43, 2.51, 2.61, 2.83], "Ta": [2.5, 2.6, 2.61]}, "guest_Voronoi_volume_A3": 16.2, "largest_move_of_the_host_A": 0.18, "guest_Bader_charge_e": -1.22, "segregation_energy_eV": -0.71}}, {"form": "interstitial, 0.4 Å from the plane", "such_places_per_nm2": 0.95, "r²SCAN": {"nearest_site_of_the_clean_cell_A": 1.77, "guest_to_neighbours_A": {"Mo": [2.21, 2.22, 2.39, 2.4], "Ta": [2.32, 2.34]}, "guest_Voronoi_volume_A3": 11.8, "largest_move_of_the_host_A": 0.45, "guest_Bader_charge_e": -1.52, "segregation_energy_eV": -0.52}}, {"form": "in place of Mo, 3.4 Å from the plane (the tightest site)", "such_places_per_nm2": 0.95, "r²SCAN": {"site_without_the_guest": {"neighbours": "14 Mo at a mean 2.91 Å", "Voronoi_volume_A3": 15.6}, "guest_off_that_site_A": 0.32, "guest_to_neighbours_A": {"Mo": [2.45, 2.49, 2.61, 2.62, 2.84, 2.85, 2.89, 2.96, 3.01, 3.01]}, "guest_Voronoi_volume_A3": 15.5, "largest_move_of_the_host_A": 0.08, "guest_Bader_charge_e": -1.04, "segregation_energy_eV": -0.08}}], "lowest_form": {"segregation_energy_eV": {"r²SCAN": -0.8, "RPBE": -0.62}, "agreement": "The methods agree on the sign. In r²SCAN and RPBE the interface binds the guest. They span 0.18 eV, or 23% of the largest."}, "cohesion": {"method": "The cell is parted between its two materials by 13 Å of vacuum, with a dipole correction, and relaxed. The change in the work of separation is the guest's energy on the faces less that in its lowest form at the interface (Rice and Wang's measure), so a positive one strengthens it and a negative one embrittles it. This is ideal brittle parting, with no plasticity, and it matters only as far as the guest gathers there. r²SCAN relaxed 4 of the potential's forms on the faces. The two materials stay joined at the cell's second interface.", "lab_check": "This sort missed its lab check, of the sign of a guest's effect on adhesion. With the guest in the lowest form that counted on either face, r²SCAN (in some cases r²SCAN+rVV10) had the right sign in 12 of 13 cases where it lowers a measured adhesion, and in 6 of 11 where it raises one (3 of 11 before we found values on oxides' faces unsound, and stopped counting them). With the guest kept on the wire's face those were 9 of 13 and 9 of 11. Most of the measurements are loose, and a bare face can be far more reactive than a real one.", "doubts": ["Some of these results are doubtful; see the notes after them."], "with_the_guest_on_the_face_of_the_wire": {"form": "added, 1.7 Å beyond the outermost plane of the face of Mo", "r²SCAN": {"guest_to_neighbours_A": {"Mo": [2.38, 2.39, 2.75, 2.76]}, "largest_move_of_the_host_A": 0.11, "guest_Bader_charge_e": -0.91, "change_in_work_function_eV": 0.08, "segregation_energy_eV": -4.69}, "change_in_work_of_separation_eV_per_guest": {"r²SCAN": -3.89, "RPBE": -3.74}, "at_this_coverage": {"r²SCAN": {"J_m2": -0.59, "percent_of_the_clean_work": -10.2}}, "agreement": "The methods agree on the sign. In r²SCAN and RPBE it lowers the work of this parting, which isn't the easiest. They span 0.15 eV, or 4% of the largest."}, "with_the_guest_on_the_face_of_the_other_material": {"form": "added, 1.8 Å beyond the outermost plane of the face of TaN", "r²SCAN": {"guest_to_neighbours_A": {"Ta": [2.45, 2.47, 2.48], "N": [3.17]}, "largest_move_of_the_host_A": 0.06, "guest_Bader_charge_e": -1.05, "change_in_work_function_eV": 0.02, "segregation_energy_eV": -5.48}, "change_in_work_of_separation_eV_per_guest": {"r²SCAN": -4.68, "RPBE": -4.5}, "at_this_coverage": {"r²SCAN": {"J_m2": -0.71, "percent_of_the_clean_work": -12.3}}, "agreement": "The methods agree on the sign. In r²SCAN and RPBE it lowers the work of separation of the interface. They span 0.18 eV, or 4% of the largest."}, "notes_on_the_results": {"doubts": ["In r²SCAN, on the faces, the cell without the guest is magnetic, which may be an artefact."]}}, "structure": {"about": "The lowest form at the interface, relaxed in r²SCAN, in Å, from the guest outwards. The interface is normal to z.", "cell": [[0.0, 7.718, 0.0], [-13.643, 0.0, 0.0], [-0.869, -1.413, 24.556]], "atoms": "S 0.00 0.00 0.00; Mo -2.39 0.43 -0.44; Mo 1.26 -2.11 -0.45; Ta -0.29 -1.55 2.02; Ta 1.66 0.62 1.91; Ta -1.25 1.25 1.96; Mo -1.46 -2.24 -0.42; Mo -0.55 -0.78 -2.63; Mo -0.55 2.95 -0.48; Mo 3.10 0.58 -0.48; N 0.05 0.09 3.44; Mo 1.27 1.82 -2.70; Mo -1.45 1.79 -2.67; Mo 2.17 -0.72 -2.70; Mo 2.16 3.11 -0.44; Ta -3.19 -1.00 1.96; Ta 2.67 -2.21 1.96; Ta 0.70 3.44 1.96; Mo -3.28 -0.78 -2.62; Mo 0.36 -3.35 -2.67; Mo -3.26 3.01 -0.40; Mo 3.97 -1.96 -0.47; N -1.88 -2.13 3.45; N 1.03 -2.68 3.44; N -2.84 0.63 3.43; N 2.01 2.24 3.40; N 2.98 -0.53 3.40; N -0.91 2.85 3.43; Mo -4.18 -2.08 -0.38; Ta -2.21 -3.71 1.96; Ta -4.14 1.71 1.95; Mo -2.38 -3.36 -2.63; Mo 0.34 0.53 -4.88; Ta 3.65 2.67 1.95; Ta 4.64 -0.12 1.95; Ta -0.26 -1.59 4.86; Ta -1.23 1.17 4.85; Mo 3.99 1.85 -2.67; Mo -5.10 0.53 -0.37; Ta 1.69 0.59 4.83; Mo 3.08 -3.31 -2.69; Mo -4.21 1.81 -2.62; Mo 1.25 -2.04 -4.88; Mo -2.39 0.52 -4.87; Mo -1.47 -2.04 -4.86; Mo 4.91 -0.73 -2.66; Mo 3.09 0.53 -4.89; Mo 5.76 0.66 -0.41; Mo -0.58 3.10 -4.89; Mo 4.90 3.23 -0.45; Ta -3.18 -1.05 4.85; Ta 0.72 3.36 4.85; Ta 2.67 -2.18 4.84; N -4.79 -1.63 3.43; N -3.82 3.35 3.43; Mo 2.16 3.10 -4.88; N 3.97 -3.33 3.40; N 4.95 1.61 3.40; N 0.07 0.07 6.29; Ta -5.10 -3.31 1.95; Ta -6.07 -0.61 1.95; Ta -2.21 -3.80 4.85; Mo -6.01 -0.74 -2.61; Ta -4.15 1.69 4.85; Ta 5.63 -2.88 1.94; Mo 3.99 -2.04 -4.87; Mo -5.11 -3.33 -2.60; Mo -3.29 3.09 -4.85; Ta 3.65 2.76 4.83; Ta 4.62 0.00 4.83; Mo -4.20 -2.05 -4.85; N -5.76 1.10 3.42; Mo -6.02 3.16 -0.37; N -1.88 -2.15 6.30; N 1.05 -2.70 6.29; N 5.93 -1.14 3.40; N -2.85 0.60 6.29; N -0.90 2.82 6.29; N 2.02 2.24 6.28; N 2.99 -0.52 6.28; Mo 6.70 -1.94 -0.39; Mo -5.11 0.53 -4.85; Mo -0.58 -0.77 -7.11; Mo 5.82 -3.30 -2.63; Ta 6.60 2.10 1.94; Mo 1.24 1.80 -7.10; Mo 6.72 1.84 -2.61; Mo 2.16 -0.76 -7.10; Mo -1.49 1.80 -7.12; Mo 4.91 3.11 -4.87; Mo 5.82 0.54 -4.87; Ta -5.12 -3.29 4.85; Ta -6.10 -0.55 4.84; Mo 0.33 -3.34 -7.10; Mo -3.30 -0.77 -7.11; Ta 5.59 -2.77 4.84; Ta -0.25 -1.58 7.73; Ta -1.23 1.17 7.73; Ta 1.70 0.60 7.72; N -4.80 -1.63 6.29; N -3.82 3.34 6.29; N 3.97 -3.29 6.28; N 4.95 1.66 6.28; Mo -2.40 -3.34 -7.12; Mo -6.01 3.11 -4.86; Mo 3.99 1.82 -7.10; Mo 3.07 -3.33 -7.10; Ta -3.17 -1.05 7.74; Ta 6.57 2.20 4.84; Ta 2.67 -2.17 7.73; Ta 0.72 3.37 7.73; Mo -4.21 1.81 -7.12; N -6.73 -3.88 3.41; Mo 6.72 -2.04 -4.86; N -5.77 1.11 6.29; Mo 4.91 -0.76 -7.10; N 5.92 -1.10 6.29; Ta -2.20 -3.80 7.74; Ta -4.15 1.69 7.73; Ta 3.65 2.77 7.73; Ta 4.62 0.00 7.73; N 0.07 0.10 9.14; Mo -6.01 -0.75 -7.11; Mo 0.33 0.49 -9.32; Mo -5.11 -3.33 -7.11; N -1.87 -2.12 9.15; N 1.04 -2.66 9.14; N -2.84 0.62 9.15; N -0.90 2.86 9.14; Mo 1.25 -2.08 -9.32; N 2.01 2.27 9.14; N 2.99 -0.51 9.15; Mo -2.39 0.51 -9.37; Mo -1.49 -2.07 -9.35; Mo 5.82 -3.33 -7.10; Mo 3.07 0.51 -9.29; Ta -5.12 -3.29 7.74; Mo -0.58 3.07 -9.34; Ta -6.10 -0.55 7.74; Ta 5.60 -2.76 7.74; Mo 6.72 1.82 -7.10; N -6.75 -3.86 6.29; Mo 2.16 3.07 -9.30; Mo 3.98 -2.05 -9.29; Mo -3.30 3.09 -9.37; N -4.78 -1.65 9.15; Mo -4.20 -2.04 -9.37; N 3.97 -3.31 9.16; N 4.95 1.62 9.17; Mo -5.11 0.54 -9.36; Ta -7.07 2.20 7.74; Ta -0.26 -1.47 10.62; Ta 1.69 0.65 10.61; Ta -1.23 1.28 10.63; N -3.81 -4.37 9.15; N -5.76 1.08 9.16; Mo 4.89 3.10 -9.31; N 5.93 -1.14 9.17; Mo 5.80 0.54 -9.32; Ta -3.17 -1.02 10.63; Ta 2.67 -2.17 10.61; Ta 0.71 -4.26 10.61; Ta -2.20 -3.72 10.63; Ta -4.14 1.67 10.63; Mo -6.01 3.11 -9.35; Ta 3.65 2.72 10.61; Ta 4.63 -0.09 10.62; Mo -0.56 -0.89 -11.56; Mo 6.72 -2.03 -9.34; Mo 1.23 1.72 -11.50; Mo 2.14 -0.82 -11.52; Mo -1.46 1.71 -11.59; N -6.73 -3.90 9.17; Mo -3.29 -0.78 -11.61; Ta -5.10 -3.35 10.63; Ta -6.07 -0.64 10.63; Mo 0.34 4.26 -11.52; Mo 3.97 1.79 -11.56; Ta 5.62 -2.88 10.63; Mo -4.21 1.85 -11.61; Mo 4.89 -0.75 -11.53; Mo -2.37 4.32 -11.60; Mo 3.05 4.35 -11.55; Ta -7.04 2.08 10.64; Mo -6.03 -0.66 -11.57; Mo -5.12 4.46 -11.60; Mo 6.71 1.91 -11.54; Mo 5.80 4.44 -11.52"}, "notes_on_the_results": {"doubts": ["In PBEsol, at the interface, there's no value. Another form or spin state lies over 0.05 eV below r²SCAN's lowest there, in that method."]}, "run_times": ["relaxations with the learned potential PET-MAD, which propose the guest's sites, 3 runs (128 to 188 atoms): 98 to 418 s each on 16 vCPUs (AMD EPYC, Intel Xeon).", "r²SCAN relaxation, 5 runs (128 to 129 atoms): 151 to 798 s each on 8 vCPUs (AMD EPYC, Intel Xeon).", "r²SCAN single point, with a search for lower electronic states, in the DFT code, 2 runs (128 to 188 atoms): 35 to 348 s each on one H200.", "r²SCAN single point, with a search for lower electronic states, in the DFT code, 9 runs (128 to 189 atoms): 661 to 5,809 s each on 16 vCPUs (AMD EPYC, Intel Xeon).", "PBEsol stresses of the perfect crystal, for its lattice, in the DFT code (1 atoms): 5 s on 16 vCPUs (AMD EPYC).", "PBEsol single point, with a search for lower electronic states, in the DFT code, 2 runs (128 atoms): 269 to 333 s each on 16 vCPUs (AMD EPYC, Intel Xeon).", "RPBE stresses of the perfect crystal, for its lattice, in the DFT code (1 atoms): 4 s on 16 vCPUs (AMD EPYC).", "RPBE single point, with a search for lower electronic states, in the DFT code, 2 runs (128 atoms): 164 to 279 s each on 16 vCPUs (AMD EPYC, Intel Xeon).", "r²SCAN relaxation, 11 runs (188 to 189 atoms): 344 to 883 s each on 16 vCPUs (AMD EPYC, AMD EPYC 9755, Intel Xeon).", "PBEsol single point, with a search for lower electronic states, in the DFT code, 4 runs (188 to 189 atoms): 38 to 69 s each on one H100.", "PBEsol single point, with a search for lower electronic states, in the DFT code, 2 runs (188 atoms): 36 to 40 s each on one H200.", "RPBE single point, with a search for lower electronic states, in the DFT code, 4 runs (188 to 189 atoms): 32 to 79 s each on one H100.", "RPBE single point, with a search for lower electronic states, in the DFT code, 2 runs (188 atoms): 43 to 45 s each on one H200.", "r²SCAN relaxation, 5 runs (188 to 189 atoms): 21 to 44 s each on one H100.", "r²SCAN single point, with a search for lower electronic states, in the DFT code, 3 runs (188 to 189 atoms): 130 to 193 s each on one H100."]}